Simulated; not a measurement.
{"title": "The resistivity that dilute Cu adds to Ir", "method": "Plane-wave PAW DFT in our DFT code, at 570 eV with a Fermi–Dirac smearing of 0.1 eV. In a small cell of 64 sites, r²SCAN relaxed each defect from one or more shaken starts with no symmetry, and the lowest end was searched for lower electronic and magnetic states in each functional but LAK, which is run without spin, and only where r²SCAN finds no moment. A moment that gains under 0.01 eV is dropped. That form, and up to two within 0.2 eV of it, were then relaxed with their symmetry held in a large cell of 216 sites at the crystal's own lattice, which chose between them. The resistivity is that of a lone defect in the infinite metal, to all orders in the large cell's self-consistent potential (on 4×4×4 k-points), and is averaged over its equivalent sites and orientations. One at.% is one defect for each 100 of the crystal's atoms. PBEsol, RPBE and LAK take the same structure, scaled to their own volume of the crystal. It's the cold, dilute limit, with no phonons, clusters or Kondo effect, and with no spin–orbit coupling unless that is named.", "our tests": "In our r²SCAN tests on about ten symmetric defects in six good metals, a denser mesh or a smearing of 0.04 eV changed the resistivity by at most 2%, and a cell of half the size by at most 4% (or 5% for one very weak scatterer). On 28 impurities' places, about twice as many fresh starts of the same kinds found nothing lower by more than about 0.01 eV, but other kinds of start often did. The functionals' spread is no bound on the error. Where H, B, C, N, O, F, P, S, Cl or Ar stands for a host atom, it was also searched from farther off that site. That found a lower form or pair at about one site in five, as their records say. Other guests had that search only in a few roomy hosts. About 600 of the searched sites also had a wider search in VASP, which led to a still lower form or pair at about 4% of them, so some of the rest probably have one too.", "lab check": "This method passed its lab check on elemental metals. The main method differed from the measured residual resistivities of 67 solutes and vacancies, in 12 elemental metals, by 30% on average, where our limit for passing is 35%. The 6 vacancies were off by a factor of 1.6 on average (5 too high), and the 12 solutes in cobalt by a factor of 1.6 on average (11 too low). The worst was a magnetic solute, too low by a factor of 4.9 in r²SCAN, but within a quarter in three other functionals. The main method differed from 6 less certain values, among them Ru's only two, by a factor of 2.3 on average. We found no measurement for Rh, Ir or a compound.", "host": {"formula": "Ir", "structure": "fcc", "space group": "Fm-3m (225)", "a, b and c in r²SCAN, Å": [3.846, 3.846, 3.846]}, "defects": [{"defect": "Cu on the Ir site", "the added resistivity in the dilute limit, in µΩ·cm per at.%, as a mean over directions": {"r²SCAN": 3.64, "PBEsol": 3.55, "RPBE": 3.6, "LAK": 3.8}, "the methods' range, as % of their mean": 7, "that resistivity from the small cell, in r²SCAN": {"relaxed": 3.63, "with the host's atoms left on their sites": 3.62, "relaxed, with spin–orbit coupling": 4.15}, "the relaxed defect, in r²SCAN": {"nearest atoms' distances from it, Å (and those of their sites in the perfect crystal)": ["12 Ir at 2.71 (2.72)"], "largest move of a host atom, Å": 0.02, "swelling of the crystal at a fixed number of sites, Å³, from the stress": -2.0, "Bader charge, e": 0.4}, "search": {"starts": 1}}], "series": ["The resistivity of Cu in place of an atom in conductors for wiring", "The resistivity of foreign atoms on the Ir site of Ir"], "structures, in r²SCAN": {"crystal": {"primitive vectors, Å": [[0.0, 1.9228, 1.9228], [1.9228, 0.0, 1.9228], [1.9228, 1.9228, 0.0]], "atoms, Å": ["Ir 0 0 0"], "supercell, in primitive vectors": [[6, 0, 0], [0, 6, 0], [0, 0, 6]]}, "Cu on the Ir site": {"place in the crystal, Å": [0.0, 0.0, 0.0], "nearest atoms, from there": ["Cu 0 0 0", "Ir 1.92 1.92 0", "Ir -1.92 -1.92 0", "Ir 1.92 0 1.92", "Ir 0 -1.92 1.92", "Ir -1.92 0 -1.92", "Ir 0 1.92 -1.92", "Ir 0 1.92 1.92", "Ir -1.92 0 1.92", "Ir -1.92 1.92 0", "Ir 0 -1.92 -1.92", "Ir 1.92 0 -1.92", "Ir 1.92 -1.92 0", "Ir 0 0 3.83", "Ir 0 3.83 0", "Ir -3.83 0 0", "Ir 3.83 0 0", "Ir 0 -3.83 0", "Ir 0 0 -3.83"]}}, "run_times": ["r²SCAN relaxation of the perfect crystal in our DFT code (1 atoms): 4 s on 8 vCPUs (AMD EPYC).", "r²SCAN relaxations from several starts, without symmetry, in our DFT code (64 atoms): 817 s on 16 vCPUs (AMD EPYC).", "r²SCAN search for lower electronic states in our DFT code (64 atoms): 611 s on 16 vCPUs (AMD EPYC).", "PBEsol stresses of the perfect crystal, for its volume, in our DFT code (1 atoms): 7 s on 8 vCPUs (AMD EPYC).", "PBEsol search for lower electronic states in our DFT code (64 atoms): 186 s on 16 vCPUs (AMD EPYC).", "RPBE stresses of the perfect crystal, for its volume, in our DFT code (1 atoms): 7 s on 8 vCPUs (AMD EPYC).", "RPBE search for lower electronic states in our DFT code (64 atoms): 234 s on 16 vCPUs (AMD EPYC).", "r²SCAN relaxation in our DFT code (216 atoms): 172 s on 16 vCPUs (AMD EPYC).", "r²SCAN residual resistivity in our DFT code, 3 runs (64 to 216 atoms): 60 to 743 s each on 16 vCPUs (AMD EPYC).", "PBEsol residual resistivity in our DFT code (216 atoms): 437 s on 16 vCPUs (AMD EPYC).", "RPBE residual resistivity in our DFT code (216 atoms): 620 s on 16 vCPUs (AMD EPYC).", "LAK stresses of the perfect crystal, for its volume, in our DFT code (1 atoms): 8 s on 8 vCPUs (AMD EPYC).", "LAK residual resistivity in our DFT code (216 atoms): 648 s on 16 vCPUs (AMD EPYC).", "r²SCAN+SOC residual resistivity in our DFT code (64 atoms): 337 s on 16 vCPUs (AMD EPYC).", "r²SCAN single point on the perfect supercell in our DFT code, 2 runs (64 to 216 atoms): 8 to 52 s each on 16 vCPUs (AMD EPYC).", "PBEsol single point on the perfect supercell in our DFT code (216 atoms): 41 s on 16 vCPUs (AMD EPYC).", "RPBE single point on the perfect supercell in our DFT code (216 atoms): 55 s on 16 vCPUs (AMD EPYC).", "r²SCAN stresses of the perfect crystal, for its volume, in our DFT code (1 atoms): 6 s on 8 vCPUs (AMD EPYC)."]}